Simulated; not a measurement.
{"series": "Permittivity and gap: perovskite AScO₃, as a (110) film at +2% biaxial strain", "what_changes": "A", "about": "These values are gathered from the members' own records, and the series may have further members that aren't given here. A pair of members is compared in the methods that have both. The methods disagree on it if two put it in opposite orders, each by more than any stated margin, and it's otherwise too close to tell if one is within that margin. Signs are counted likewise. A percentage is null where the mean size is within the margin. Agreement between methods doesn't show that they're right.", "quantities": [{"quantity": "1000 over the static permittivity normal to the film", "methods_and_checks": ["DFT in VASP at 0 K, in small ordered cells, from structures that the learned potential PET-MAD proposed. Each functional has its own relaxations. A ferroelectric cell's permittivity is that of one frozen domain. So a dopant or strain that makes it more polar can lower it here, and yet raise it at room temperature, by bringing the Curie point nearer. No such permittivity has a check against measurements. Of the checks against measurements that bear on such cells, r²SCAN+rVV10 passed 2 and missed 1, as the members' records say."], "members": [{"member": "Gd", "r²SCAN+rVV10": 41.9, "PBEsol": 40.5, "LDA": 42.7}, {"member": "La", "r²SCAN+rVV10": 32.2, "PBEsol": 30.5, "LDA": 31.8}], "agreement": {"margin": 0.5, "all methods": {"on_each_member's_sign": {"agree": 2, "disagree": 0}, "on_each_pair's_order": {"agree": 1, "disagree": 0}}, "PBEsol against r²SCAN+rVV10": {"on_each_member's_sign": {"agree": 2, "disagree": 0}, "on_each_pair's_order": {"agree": 1, "disagree": 0}, "mean_difference": -1.55, "mean_absolute_difference_as_percent_of_the_mean_size": 4.2, "mean_absolute_difference_in_changes_between_members_as_percent_of_their_mean_size": 3.1}, "LDA against r²SCAN+rVV10": {"on_each_member's_sign": {"agree": 2, "disagree": 0}, "on_each_pair's_order": {"agree": 1, "disagree": 0}, "mean_difference": 0.2, "mean_absolute_difference_as_percent_of_the_mean_size": 1.6, "mean_absolute_difference_in_changes_between_members_as_percent_of_their_mean_size": 12.4}}}, {"quantity": "1000 over the mean static permittivity", "methods_and_checks": ["DFT in VASP at 0 K, in small ordered cells, from structures that the learned potential PET-MAD proposed. Each functional has its own relaxations. A ferroelectric cell's permittivity is that of one frozen domain. So a dopant or strain that makes it more polar can lower it here, and yet raise it at room temperature, by bringing the Curie point nearer. No such permittivity has a check against measurements. Of the checks against measurements that bear on such cells, r²SCAN+rVV10 passed 2 and missed 1, as the members' records say."], "members": [{"member": "Gd", "r²SCAN+rVV10": 40.8, "PBEsol": 39.4, "LDA": 42.0}, {"member": "La", "r²SCAN+rVV10": 31.8, "PBEsol": 29.9, "LDA": 31.5}], "agreement": {"margin": 0.5, "all methods": {"on_each_member's_sign": {"agree": 2, "disagree": 0}, "on_each_pair's_order": {"agree": 1, "disagree": 0}}, "PBEsol against r²SCAN+rVV10": {"on_each_member's_sign": {"agree": 2, "disagree": 0}, "on_each_pair's_order": {"agree": 1, "disagree": 0}, "mean_difference": -1.65, "mean_absolute_difference_as_percent_of_the_mean_size": 4.5, "mean_absolute_difference_in_changes_between_members_as_percent_of_their_mean_size": 5.6}, "LDA against r²SCAN+rVV10": {"on_each_member's_sign": {"agree": 2, "disagree": 0}, "on_each_pair's_order": {"agree": 1, "disagree": 0}, "mean_difference": 0.45, "mean_absolute_difference_as_percent_of_the_mean_size": 2.1, "mean_absolute_difference_in_changes_between_members_as_percent_of_their_mean_size": 16.7}}}, {"quantity": "the permittivity between fields of ±1 MV/cm normal to the film", "methods_and_checks": ["DFT in VASP at 0 K, in small ordered cells, from structures that the learned potential PET-MAD proposed. Each functional has its own relaxations. For such cells it has no check against measurements."], "members": [{"member": "Gd", "r²SCAN+rVV10": 24.0, "PBEsol": 24.6, "LDA": 23.4}, {"member": "La", "r²SCAN+rVV10": 30.9, "PBEsol": 32.8, "LDA": 31.5}], "agreement": {"margin": 0.9, "all methods": {"on_each_member's_sign": {"agree": 2, "disagree": 0}, "on_each_pair's_order": {"agree": 1, "disagree": 0}}, "PBEsol against r²SCAN+rVV10": {"on_each_member's_sign": {"agree": 2, "disagree": 0}, "on_each_pair's_order": {"agree": 1, "disagree": 0}, "mean_difference": 1.25, "mean_absolute_difference_as_percent_of_the_mean_size": 4.6, "mean_absolute_difference_in_changes_between_members_as_percent_of_their_mean_size": 18.8}, "LDA against r²SCAN+rVV10": {"on_each_member's_sign": {"agree": 2, "disagree": 0}, "on_each_pair's_order": {"agree": 1, "disagree": 0}, "mean_difference": 0.0, "mean_absolute_difference_as_percent_of_the_mean_size": 2.2, "mean_absolute_difference_in_changes_between_members_as_percent_of_their_mean_size": 17.4}}}, {"quantity": "the gap, in eV", "methods_and_checks": ["DFT in VASP at 0 K, in small ordered cells, from structures that the learned potential PET-MAD proposed. Each functional has its own relaxations, but for the hybrids and any G₀W₀, which are on the r²SCAN+rVV10 structures. Of the checks against measurements that bear on such cells, HSE06 passed 1 and missed none, as the members' records say."], "members": [{"member": "Gd", "r²SCAN+rVV10": 5.15, "PBEsol": 4.58, "LDA": 4.57, "HSE06": 6.42, "dielectric-dependent hybrid": 6.73}, {"member": "La", "r²SCAN+rVV10": 4.54, "PBEsol": 3.96, "LDA": 3.92, "HSE06": 5.93, "dielectric-dependent hybrid": 6.11}], "agreement": {"margin": 0.02, "all methods": {"on_each_member's_sign": {"agree": 2, "disagree": 0}, "on_each_pair's_order": {"agree": 1, "disagree": 0}}, "PBEsol against r²SCAN+rVV10": {"on_each_member's_sign": {"agree": 2, "disagree": 0}, "on_each_pair's_order": {"agree": 1, "disagree": 0}, "mean_difference": -0.575, "mean_absolute_difference_as_percent_of_the_mean_size": 11.9, "mean_absolute_difference_in_changes_between_members_as_percent_of_their_mean_size": 1.6}, "LDA against r²SCAN+rVV10": {"on_each_member's_sign": {"agree": 2, "disagree": 0}, "on_each_pair's_order": {"agree": 1, "disagree": 0}, "mean_difference": -0.6, "mean_absolute_difference_as_percent_of_the_mean_size": 12.4, "mean_absolute_difference_in_changes_between_members_as_percent_of_their_mean_size": 6.6}, "HSE06 against r²SCAN+rVV10": {"on_each_member's_sign": {"agree": 2, "disagree": 0}, "on_each_pair's_order": {"agree": 1, "disagree": 0}, "mean_difference": 1.33, "mean_absolute_difference_as_percent_of_the_mean_size": 27.5, "mean_absolute_difference_in_changes_between_members_as_percent_of_their_mean_size": 19.7}, "dielectric-dependent hybrid against r²SCAN+rVV10": {"on_each_member's_sign": {"agree": 2, "disagree": 0}, "on_each_pair's_order": {"agree": 1, "disagree": 0}, "mean_difference": 1.58, "mean_absolute_difference_as_percent_of_the_mean_size": 32.5, "mean_absolute_difference_in_changes_between_members_as_percent_of_their_mean_size": 1.6}}}]}